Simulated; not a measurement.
{"formula": "Ba2AuSn", "space_group": "P2_1/m", "property": "electric field gradients and quadrupole couplings", "method": {"name": "r²SCAN", "program": "dft", "known_error": "These runs use's own PAW data, which differ from the ground state's."}, "notes": ["The gradients are for atoms at rest. Vzz is the tensor's principal value of largest size. A coupling is the size of eQVzz/h, for the isotope's tabulated quadrupole moment Q (Stone, IAEA, INDC(NDS)-0833, 2021). A site's number counts its element's sites in the structure's order.", "Spin–orbit coupling is left out, which can move the gradients at and beside Au and Sn. In our tests it moved some heavy elements' by next to nothing, and Bi's in Bi₂Se₃ by over half."], "caution": "Some of these results are doubtful; see the notes after them.", "values": {"sites": {"Ba1": {"Vzz_1e21_V_per_m2": -4.65, "asymmetry": 0.51, "isotope": "137Ba", "quadrupole_coupling_size_MHz": 26.5, "highest_NQR_line_MHz": 13.8}, "Ba2": {"Vzz_1e21_V_per_m2": 6.68, "asymmetry": 0.44, "isotope": "137Ba", "quadrupole_coupling_size_MHz": 38.1, "highest_NQR_line_MHz": 19.7}, "Au": {"Vzz_1e21_V_per_m2": 37.9, "asymmetry": 0.77, "Vzz_axis": "at 89° to its shortest bond (to Sn)", "isotope": "197Au", "quadrupole_coupling_size_MHz": 502, "highest_NQR_line_MHz": 275}, "Sn": {"Vzz_1e21_V_per_m2": -12.9, "asymmetry": 0.13}}}, "structure": {"cell": {"a": 6.647, "b": 4.956, "c": 9.576, "beta": 109.25}, "sites": [["Ba", "2e", 0.1989, 0.25, 0.4235], ["Ba", "2e", 0.7205, 0.25, 0.9369], ["Au", "2e", 0.176, 0.25, 0.7811], ["Sn", "2e", 0.6378, 0.25, 0.2829]], "relaxed_in": "r²SCAN", "starting_structure": "a calculated one from the Alexandria database"}, "ground_state": {"method": "r²SCAN", "program": "dft", "energy_above_hull_meV_per_atom": 73, "magnetic_order": "none"}, "notes_on_the_results": {"notes": ["By Löwdin's projections in the DFT code, Au's d orbitals hold 9.69 electrons, and dxy + dx²−y² − (dxz + dyz)/2 − dz² is −0.03, with z along the axis of Vzz. These counts move charge from anions to cations, so they compare only between sites with like neighbours, and to about 0.03 electron. A positive imbalance makes Vzz more positive, but uneven p orbitals, which aren't counted, often outweigh it.", "The gradient at Au is less sure than the known error says. Those of linear gold(I) were 11 to 38% too small, and those of square-planar gold(III) up to 1.9 mm/s off, most of all where the measured one is near zero.", "At Ba1, Ba2 and Sn, a coarser mesh of k-points may change the gradient by up to a quarter, or by 0.04 × 10²¹ V/m² where it is small."]}, "run_times": {"this_property": ["r²SCAN single point with electric field gradients (8 atoms, 1,296 k-points): 34 s on 16 vCPUs (Intel Xeon).", "r²SCAN single point with electric field gradients on a coarser k-mesh as a check (8 atoms, 630 k-points): 1.8 min on 4 vCPUs (Intel Xeon).", "r²SCAN single point (8 atoms, 288 k-points): 29 s on 16 vCPUs (Intel Xeon).", "Together these used 24 vCPU-minutes."]}}